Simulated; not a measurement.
{"formula": "CaMgZn", "space_group": "P-62m", "property": "Bader charges", "method": {"name": "r²SCAN, with Bader's analysis of the density", "program": "our DFT code", "known_error": "In our tests on over 100 crystals, our DFT code's and VASP's mean charges of an element differed by 0.01 e in the median, and by about 0.3 e at most, in perchlorates, where our DFT code's match a calculation with all the electrons."}, "notes": ["Sites are numbered by element in the order of the structure's list, and are given only where an element's atoms differ by 0.05 e or more.", "A Bader charge is not an oxidation state: in a salt it's usually smaller, and in an alloy it also counts how the atoms share the space.", "Our own script averages the atoms' charges, and gives any maximum of the density on a bond between two like atoms of a non-metal or metalloid to those atoms.", "Electrons between the atoms, as in an electride, count as an atom's unless the density has a maximum there."], "values": {"mean_charges_e": {"Ca": 1.31, "Mg": 1.01, "Zn": -2.32}, "charges_of_unlike_sites_e": {"Zn1": -2.76, "Zn2": -2.1}, "mean_basin_volumes_Å3": {"Ca": 16.0, "Mg": 13.4, "Zn": 43.9}}, "structure": {"cell": {"a": 7.73, "c": 4.247}, "sites": [["Ca", "3f", 0.4123, 0, 0], ["Mg", "3g", 0.7575, 0, 0.5], ["Zn", "1a", 0, 0, 0], ["Zn", "2d", "1/3", "2/3", 0.5]], "relaxed_in": "r²SCAN", "starting_structure": "a calculated one from the Open Quantum Materials Database"}, "ground_state": {"method": "r²SCAN", "program": "our DFT code", "energy_above_hull_meV_per_atom": 18, "magnetic_order": "none"}, "run_times": {"this_property": ["Our DFT code, r²SCAN single point with Bader charges (9 atoms, 588 k-points): 63 s on 4 vCPUs (Intel Xeon)."]}}